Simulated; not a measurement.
{"formula": "IrIn6", "space_group": "P4/mmm", "property": "Bader charges", "method": {"name": "r²SCAN, with Bader's analysis of the density", "program": "our DFT code", "known_error": "In our tests on over 100 crystals, our DFT code's and VASP's mean charges of an element differed by 0.01 e in the median, and by about 0.3 e at most, in perchlorates, where our DFT code's match a calculation with all the electrons."}, "notes": ["Sites are numbered by element in the order of the structure's list, and are given only where an element's atoms differ by 0.05 e or more.", "A Bader charge is not an oxidation state: in a salt it's usually smaller, and in an alloy it also counts how the atoms share the space.", "Our own script averages the atoms' charges, and gives any maximum of the density on a bond between two like atoms of a non-metal or metalloid to those atoms.", "Electrons between the atoms, as in an electride, count as an atom's unless the density has a maximum there.", "The values leave out spin–orbit coupling."], "structure": {"cell": {"a": 4.58, "c": 8.04}, "sites": [["Ir", "1a", 0, 0, 0], ["In", "1b", 0, 0, 0.5], ["In", "1d", 0.5, 0.5, 0.5], ["In", "4i", 0, 0.5, 0.1926]], "relaxed_in": "r²SCAN", "starting_structure": "a calculated one from the Alexandria database"}, "values": {"mean_charges_e": {"Ir": -1.3, "In": 0.22}, "charges_of_unlike_sites_e": {"In1": 0.1, "In2": -0.1, "In3": 0.33}, "mean_basin_volumes_Å3": {"Ir": 25.0, "In": 23.9}}, "ground_state": {"method": "r²SCAN", "program": "our DFT code", "energy_above_hull_meV_per_atom": 84, "magnetic_order": "none"}, "run_times": {"this_property": ["Our DFT code, r²SCAN single point with Bader charges (7 atoms, 512 k-points): 15 s on 4 vCPUs (AMD EPYC)."]}}